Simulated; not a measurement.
{"film": "amorphous InGaZnO₄", "defect": "one added H", "method": "Plane-wave PAW DFT in VASP 6.6.1, with the potentials In_d, Ga_d_GW, Zn, O and H, at 450 eV, in a periodic amorphous cell of about 72 metal atoms, made self-consistent at the one k-point (¼, ¼, ¼). Each run begins with a rough one in PBEsol, which in a charged cell gives a BRMIX warning, as it starts from neutral atoms. Every run is a single point at a structure that r²SCAN relaxed in our DFT code, in a cell that a learned potential had quenched. A defect's structure is a minimum from a search about one site. It needn't be the lowest there, nor its charge the stable one. The cell has one defect for about 100 O, and a uniform background cancels any charge. Its O are matched to the perfect film's by the least movement, which also names any vacant site, and a distance from the defect is from the nearest of that site and its H. r²SCAN and LAK are meta-GGAs, and HSE06 is a screened hybrid. A quadrupole coupling, as NMR sees it, is C_Q = eQV_zz/h, where V_zz is the largest principal value in size of the electric field gradient at the nucleus, with the atoms at rest and no spin. η is that tensor's asymmetry, from 0 to 1, and near 1 the sign of C_Q means little. Q is 2.85783 for ²H, −25.58 for ¹⁷O, 772 for ¹¹⁵In, 107 for ⁷¹Ga and 122 for ⁶⁷Zn, in mb (Pyykkö, Mol. Phys. 116, 1328, 2018), the last good to 8%. The cores are frozen, so their polarisation is left out. The atoms described are any H, any hydroxyl's O, the nearest metal to any H on metal and, where electrons are trapped, the nearby metal or pair of metals whose spheres gain most s electrons in r²SCAN. Beside an H, those must also match the metals that hold the electrons in our DFT code. If that leaves no O or no metal, the most changed one is added, which is that within 4 Å whose 1s level the defect moves most, up or down. In, Ga and Zn count as bonded to O within 2.65, 2.35 and 2.5 Å, and to H within 2.45, 2.2 and 2.25, and H to O within 1.3.", "film's_making": "The film is modelled by 8 cubic, periodic and stoichiometric cells of 168 atoms, with no surface and no hydrogen of their own. A learned potential cooled each from a melt, at 10 K/ps from 1,900 to 700 K, at no pressure. r²SCAN relaxed the cells to zero pressure, though a cube keeps a shear stress of about 1 GPa, and aged them: it put a vacancy (neutral, and +2) or a proton at each O, or a hydride beside each metal atom, relaxed, undid that and relaxed again, and kept any form that was over 0.04 eV lower with no O–O or metal–metal bond. A wider search can still find lower ones. A sputtered or ALD film isn't made so, and its structure may differ.", "known_errors": "Against PySCF's r²SCAN with all electrons in 11 small molecules, the gradients at In, Ga and Zn were on average 10 to 12% too small with the usual potentials, and 2 to 4% with semicore ones, which free the next s and p shells. With either they were about 4% too small at O, and 3% too large at H. In four cells of amorphous InGaZnO₄, semicore potentials raised In's by 10%, Ga's by 9% and Zn's by 4%. No value here is corrected for that. In five defects' cells with the usual potentials, a cutoff of 600 eV or four k-points moved an element's in r²SCAN by under 1% on average. No larger cell was tried, and no second code has repeated a film.", "lab_check": "Against seven measured couplings of Zn, Ga and O in crystalline oxides and hydroxides, r²SCAN's median miss was 20%, which misses our bar of 15%, LAK's 20% and HSE06's 18%. r²SCAN's were 20 to 26% too small at three Ga, 43% at the one Zn, and up to 17% too large at three O. With semicore potentials, which we tried afterwards, its median miss was 18%. We found none at In or H, or in a film.", "series": "Quadrupole couplings: added H atoms in amorphous InGaZnO₄", "cell": {"name": "cell 2, site 100", "atoms_with_no_defect": "In24 Ga24 Zn24 O96", "side_Å": 12.93, "film's_density_g/cm³": 5.84}, "charge": "+1", "hydrogen_is": "a hydroxyl", "atoms_within_4_Å_of_the_defect_or_described_below,_by_their_numbers_in_this_cell,_xyz_in_Å": "H 168: 0.00 0.00 0.00; O 119: -0.03 0.90 -0.40; O 74: -0.38 -1.61 0.92; Zn 69: -1.11 0.14 -2.18; Zn 68: -2.20 -0.85 0.89; In 0: 1.55 2.09 0.41; O 154: 0.17 -1.42 -2.23; O 140: -2.32 -1.05 -1.05; In 8: 0.57 -0.91 2.63; In 12: -0.94 -2.81 -0.93; Ga 29: 1.97 -1.73 -1.88; O 90: 1.77 0.87 2.59; O 72: -1.01 0.53 3.14; O 152: 0.12 3.10 1.61; O 164: 2.63 -2.38 -0.29; O 87: 2.78 -0.11 -2.25; O 121: -3.22 0.96 1.23; O 100: -2.15 1.82 -2.26; In 7: -2.79 2.38 -0.32; O 80: 3.52 0.99 0.47; O 81: 1.40 2.95 -1.74; Ga 36: -0.48 2.91 -2.42", "about_this_form": ["The film doesn't go back once this defect is undone, so its changes include a lasting rearrangement."], "nuclei": [{"nucleus": "²H of atom 168", "is": "a hydroxyl's H", "neighbours_(and_how_many_O_each_metal_has)": "nearest O at 0.981 and 1.90 Å; its O has In at 2.14 Å (6 O), Zn at 2.21 Å (6 O)", "C_Q_MHz": {"r²SCAN": 0.246, "LAK": 0.245, "HSE06": 0.247}, "η": {"r²SCAN": 0.09, "LAK": 0.09, "HSE06": 0.09}}, {"nucleus": "¹⁷O of atom 119", "is": "a hydroxyl's O", "neighbours_(and_how_many_O_each_metal_has)": "In at 2.14 Å (6 O), Zn at 2.21 Å (6 O); H at 0.981 Å", "from_the_defect_Å": 0.98, "in_the_perfect_film": "Zn at 1.93 Å (4 O), In at 2.06 Å (6 O), In at 2.12 Å (5 O)", "moved_from_there_Å": 0.82, "in_the_perfect_film_in_r²SCAN": {"C_Q_MHz": 5.15, "η": 0.26}, "C_Q_MHz": {"r²SCAN": 6.21, "LAK": 6.04, "HSE06": 6.41}, "η": {"r²SCAN": 0.73, "LAK": 0.86, "HSE06": 0.7}}, {"nucleus": "⁶⁷Zn of atom 68", "is": "the most changed metal within 4 Å", "neighbours": "O at 1.93, 1.95, 1.97 and 2.11 Å; nearest metal Ga at 2.87 Å", "from_the_defect_Å": 2.52, "in_the_perfect_film": "O at 1.85, 1.92, 1.95 and 2.40 Å; nearest metal In at 2.77 Å", "moved_from_there_Å": 0.85, "in_the_perfect_film_in_r²SCAN": {"C_Q_MHz": 43.2, "η": 0.65}, "C_Q_MHz": {"r²SCAN": 20.3, "LAK": 20.6, "HSE06": 20.8}, "η": {"r²SCAN": 0.87, "LAK": 0.86, "HSE06": 0.9}}], "other_atoms_within_4_Å": {"columns": "the atom (and its neighbours), its distance from the defect in Å, C_Q in MHz in the perfect film in r²SCAN, the same here in r²SCAN, LAK and HSE06, and η here in r²SCAN", "rows": ["O 74 (In2Zn, was In3Zn) 1.89 4.89 4.55 4.15 4.79 0.58", "Zn 69 (6 O, was 4 O) 2.45 22.0 -20.7 -21.3 -21.3 0.59", "In 0 (6 O) 2.63 -295 268 266 281 0.58", "O 154 (In2GaZn) 2.65 -2.27 -3.35 -3.21 -3.41 0.23", "O 140 (In2Zn2) 2.75 -2.77 -2.43 -2.25 -2.55 0.36", "In 8 (5 O) 2.84 265 253 251 270 0.49", "In 12 (6 O) 3.10 -150 -91 -90 -95 0.46", "Ga 29 (4 O) 3.22 11.2 13.3 13.3 13.8 0.38", "O 90 (In3Ga) 3.26 3.67 2.89 2.64 3.07 0.62", "O 72 (In2GaZn) 3.34 2.21 1.82 1.75 1.89 0.45", "O 152 (In2Ga) 3.49 5.28 6.15 5.83 6.37 0.55", "O 164 (InGaZn) 3.56 4.76 5.00 4.69 5.17 0.58", "O 87 (InGaZn) 3.58 5.36 5.16 4.77 5.41 0.97", "O 121 (InGaZn2, was InGaZn) 3.58 4.87 -2.81 -2.67 -2.97 0.56", "O 100 (In2GaZn, was InGaZn) 3.61 3.28 2.65 2.57 2.74 0.71", "In 7 (5 O) 3.68 -189 220 216 230 0.91", "O 80 (InGaZn2) 3.68 -2.81 3.29 3.08 3.45 0.66", "O 81 (In2GaZn) 3.70 2.31 1.80 1.74 1.82 0.63", "Ga 36 (5 O) 3.81 10.2 -13.1 -13.1 -13.3 0.34"]}, "run_times": ["r²SCAN ground state, with core levels and field gradients, in VASP, 2 runs (168 to 169 atoms): 955 to 1,333 s each on 16 vCPUs (AMD EPYC).", "LAK ground state, with core levels and field gradients, in VASP (169 atoms): 992 s on 16 vCPUs (AMD EPYC).", "HSE06 ground state, with core levels and field gradients, in VASP (169 atoms): 3,821 s on 16 vCPUs (AMD EPYC)."]}